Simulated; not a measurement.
{"formula": "C4H14Cl2N2S2Te", "space_group": "P-1", "property": "band gap under pressure", "method": {"name": "r²SCAN+rVV10, from cells of slightly less and more volume with the shape and atoms relaxed, at 0 K", "program": "dft", "known_error": "In our tests of r²SCAN on nine mostly stiff crystals without moments, the gap's dE/d ln V was on average 1.0 eV from the measured one and its dE/dP 7 meV per GPa, though a soft crystal's error per GPa can be many times that."}, "notes": ["Its molecules, chains or layers are only weakly bound to one another, so the modulus, and any slope per GPa, is rough.", "The slopes leave out spin–orbit coupling, which can change them.", "The remaining notes are on the crystal's structure and ground state.", "In a crystal of molecules, the gap in r²SCAN+rVV10 was typically 35 to 45% narrower than by G₀W₀ in our tests."], "caution": "Some of these results are doubtful; see the notes after them.", "values": {"gap_slope_with_pressure_meV_per_GPa": -56.0, "gap_slope_with_log_volume_eV": 0.64, "least_direct_gap_slope_with_log_volume_eV": 0.86, "hydrostatic_bulk_modulus_GPa": 11.4}, "structure": {"cell": {"a": 4.743, "b": 11.084, "c": 12.597, "alpha": 114.63, "beta": 96.49, "gamma": 91.78}, "sites": [["C", "2i", 0.055, 0.0335, 0.3174], ["C", "2i", 0.0555, 0.5265, 0.2621], ["C", "2i", 0.139, 0.033, 0.7992], ["C", "2i", 0.1496, 0.5229, 0.1504], ["H", "2i", 0.02, 0.1347, 0.4942], ["H", "2i", 0.0409, 0.4951, 0.9131], ["H", "2i", 0.0795, 0.3915, 0.7034], ["H", "2i", 0.0651, 0.566, 0.7537], ["H", "2i", 0.1829, 0.9619, 0.335], ["H", "2i", 0.1964, 0.1146, 0.3197], ["H", "2i", 0.2276, 0.8318, 0.5947], ["H", "2i", 0.2571, 0.979, 0.5821], ["H", "2i", 0.2608, 0.6179, 0.1657], ["H", "2i", 0.2631, 0.9603, 0.8167], ["H", "2i", 0.2817, 0.1124, 0.7996], ["H", "2i", 0.2348, 0.5663, 0.4359], ["H", "2i", 0.4277, 0.6332, 0.3696], ["H", "2i", 0.4209, 0.4684, 0.3358], ["N", "2i", 0.1175, 0.907, 0.5846], ["N", "2i", 0.2988, 0.549, 0.3555], ["Te", "2i", 0.2511, 0.1953, 0.0905], ["S", "2i", 0.089, 0.8954, 0.0863], ["S", "2i", 0.4021, 0.4006, 0.0836], ["Cl", "2i", 0.3199, 0.6736, 0.6356], ["Cl", "2i", 0.4109, 0.1795, 0.6108]], "relaxed_in": "r²SCAN+rVV10", "starting_structure": "a measured one from the Crystallography Open Database"}, "ground_state": {"method": "r²SCAN+rVV10", "program": "dft", "energy_above_hull_meV_per_atom": 85, "band_gap_eV": 2.9, "band_gap_with_spin_orbit_eV": 2.87, "magnetic_order": "none"}, "notes_on_the_results": {"notes": ["With 2% less and more volume (steps of 0.02 in ln V), and the shape and atoms relaxed, the pressure changes by +0.24 and −0.21 GPa, which is a bulk modulus of 11.4 GPa. Each 1% of volume changes a by 0.56%, b by 0.35% and c by 0.19%, and the angles too.", "The r²SCAN+rVV10 gap changes by −15 meV when squeezed and by +11 meV when stretched, so dE/d ln V is 0.64 eV and dE/dP is −56.0 meV per GPa.", "The least direct gap changes by −18 meV when squeezed and by +17 meV when stretched, so its dE/d ln V is 0.86 eV and its dE/dP is −75.2 meV per GPa.", "A slope of under 1 eV in the volume is within the method's error, so even its sign is unsure."]}, "run_times": {"this_property": ["r²SCAN+rVV10 relaxation in a fixed cell, 11 runs (50 atoms, 72 k-points): from 27 s (1 step) to 2.3 min (8 steps) on 16 vCPUs (Intel Xeon), summing to 15 min.", "r²SCAN+rVV10 single point with band energies, 3 runs (50 atoms, 20 k-points, bands at 47 k-points): 14 to 33 s each on 16 vCPUs (Intel Xeon), summing to 72 s.", "Together these used 4.3 vCPU-hours."]}}